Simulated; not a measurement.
{"formula": "Ga2O3", "space_group": "Ia-3", "property": "refractive index and optical absorption", "method": {"name": "r²SCAN by independent particles, moved to HSE06's gap, without excitons, local fields, phonons or spin–orbit coupling", "program": "dft", "known_error": "In our tests on 54 crystals with direct gaps over 1.2 eV, it missed the refractive index measured below the gap by 3% on average, while Abbe numbers were about a quarter too high, and absorption near the edge was often only half the measured."}, "notes": ["The remaining notes are on the crystal's structure and ground state.", "The gap in r²SCAN is typically 20 to 30% too narrow, by our tests."], "caution": "The crystal's structure or ground state is in some doubt; see the notes after the results.", "values": {"refractive_index_at_long_wavelengths": 1.9, "electronic_permittivity": 3.63, "refractive_index_at_589_nm": 1.93, "abbe_number": 47, "onset_of_direct_absorption_at_1_per_μm_eV": 4.88, "onset_above_band_gap_eV": 0.55, "onset_of_direct_absorption_at_10_per_μm_eV": 5.48, "direct_absorption_at_589_nm_per_μm": 0, "efficiency_of_an_ideal_solar_cell_0.5_μm_thick_by_direct_absorption_percent": 0.0}, "measured": ["Measured on Ga2O3 (C2/m): electronic permittivity 3.7 (square of refractive index).", "Measured on Ga2O3 (β, C2/m): electronic permittivity 3.53.", "Measured on Ga2O3 (β, C2/m): electronic permittivity 3.57.", "Measured on Ga2O3 (C2/m): refractive index 1.88 (single crystal, at 980 nm, higher of two values).", "Measured on Ga2O3 (C2/m): refractive index 1.93."], "structure": {"cell": {"a": 9.264}, "sites": [["Ga", "8a", 0, 0, 0], ["Ga", "24d", 0.286, 0, 0.25], ["O", "48e", 0.0919, 0.1394, 0.6349]], "relaxed_in": "r²SCAN", "starting_structure": "a calculated one from the Open Quantum Materials Database"}, "ground_state": {"method": "r²SCAN", "program": "dft", "energy_above_hull_meV_per_atom": 34, "magnetic_order": "none"}, "notes_on_the_results": {"notes": ["Every transition is moved up by 1.08 eV, which makes the least direct gap 4.44 eV, as in HSE06. The band gap in HSE06 is 4.32 eV, and without phonons nothing is absorbed between the two.", "The transition across r²SCAN's least direct gap, at Γ, is forbidden or nearly so: its Kane energy 2|p|²/m is under 0.01 eV. The first transition at that point whose mean Kane energy is 1 eV or more lies 0.36 eV higher.", "Direct absorption that is under 1 per μm, but can still matter in a thick piece, begins at the least direct gap of 4.44 eV.", "Up to 11 eV, the mean ε₂, smoothed by 0.1 eV, has a peak of 3.9 at 9.2 eV.", "The onsets share the error of HSE06's gap. In our tests on crystals other than halides to which it gave 4 to 6 eV, HSE06 missed 14 measured band gaps by 0.4 eV on average, nearly always too narrow, and 28 edges of absorption by as much, either way.", "The remaining notes are on the crystal's structure and ground state.", "The crystal lies 34 meV per atom above another structure of this formula, a measured one (COD 2004987) in space group C2/m."]}, "run_times": {"this_property": ["HSE06 single point with band energies (40 atoms, 3×3×3 k-mesh, bands at 4 k-points): 27 s on 16 vCPUs (AMD EPYC).", "r²SCAN single point with independent-particle optics (40 atoms, 4×4×4 k-mesh, 273 bands, k·p interpolation between the k-points): 73 s on 4 vCPUs (AMD EPYC).", "r²SCAN single point with independent-particle optics (40 atoms, 4×4×4 k-mesh, 1 k-point for the optics, 57 empty bands): 27 s on 4 vCPUs (AMD EPYC).", "Together these used 14 vCPU-minutes."]}}